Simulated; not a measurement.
{"formula": "YbB2C", "space_group": "P4_2/mbc", "property": "plasma frequency and Fermi velocity", "method": {"name": "r²SCAN", "program": "The DFT code and BoltzTraP2 26.3.1", "known_error": "In our tests on 28 metals, its plasma frequencies missed the measured ones by 13% in the median and were mostly too high, most of all in the magnets Fe and FeSn, at 1.7 and 2.6 times the measured."}, "notes": ["BoltzTraP2 interpolated the bands from 420 irreducible k-points. The sums over the Fermi surface are at 300 K, without spin–orbit coupling. The plasma frequency is Drude's, unscreened. All electrons are taken to have one mean free path λ, which isn't calculated. Correlations that make electrons heavier are left out.", "These are the figures of the magnetic order that is given, and can change much with that order.", "The remaining notes are on the crystal's structure and ground state.", "A real form can lie above another if it is made at high pressure or temperature. DFT can also misrank two forms, as r²SCAN puts rutile above anatase, and hcp Co above bcc.", "r²SCAN binds trivalent Yb too weakly, by about 0.6 eV for each Yb atom beyond its usual error, and divalent YbCl₂ by 0.4, in our tests against measurement. It also puts Yb's filled 4f levels too high, which narrows the gap of a compound of divalent Yb or closes it."], "caution": "The crystal's structure or ground state is in some doubt; see the notes after the results.", "structure": {"cell": {"a": 6.74, "c": 7.372}, "sites": [["Yb", "8g", 0.1886, 0.6886, 0.25], ["B", "8h", 0.0343, 0.1504, 0], ["B", "8h", 0.0949, 0.4035, 0], ["C", "8h", 0.1781, 0.9585, 0]], "relaxed_in": "r²SCAN", "starting_structure": "a calculated one from the Materials Project"}, "values": {"plasma_frequency_eV": 1.17, "rms_fermi_velocity_1e5_m_per_s": 1.34, "resistivity_times_mean_free_path_1e-16_ohm_m2": 54.5, "lowest_plasma_frequency_eV": 0.94, "highest_plasma_frequency_eV": 1.28, "resistivity_times_mean_free_path_along_best_axis_1e-16_ohm_m2": 50.5, "resistivity_times_mean_free_path_along_worst_axis_1e-16_ohm_m2": 64.5}, "ground_state": {"method": "r²SCAN", "program": "dft", "energy_above_hull_meV_per_atom": 13, "magnetic_order": "antiferromagnetic"}, "notes_on_the_results": {"notes": ["The plasma frequency is 1.28 eV in the ab plane and 0.94 along c, with a root mean square of 1.17. On their own k-mesh, these sums have 0.31 states per eV and atom at the Fermi level.", "The resistivity times λ is 50.5 × 10⁻¹⁶ Ω m² in the ab plane and 64.5 along c, with a harmonic mean of 54.5.", "The remaining notes are on the crystal's structure and ground state.", "The crystal lies 13 meV per atom above another structure of this formula, one built by analogy with a form of LuB₂C, in space group Pbam.", "Only some starts reach its moments, and DFT often gives such a metal moments that the real one lacks, so this one's may not be real.", "Spin–orbit coupling takes the ground state's density of states at the Fermi level from 0.40 to 0.70 per eV per atom. So large a change may come from a sharp peak, and is then unreliable."]}, "run_times": {"this_property": ["r²SCAN single point with band energies, 11 runs (32 atoms, 256 k-points, spin-polarised): from 47 s (bands at 36 k-points) to 2.6 min (bands at 160 k-points) on 16 vCPUs (AMD EPYC), summing to 23 min.", "BoltzTraP2, band interpolation and Boltzmann transport, 4 runs (32 atoms, 32 bands): from 8 s (36 irreducible k-points) to 9 s (420 irreducible k-points) on 4 vCPUs (AMD EPYC), summing to 35 s.", "Together these used 6.1 vCPU-hours."]}}